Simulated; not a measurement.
{"formula": "AlSiSe3", "space_group": "P-31m", "property": "Seebeck coefficient against doping and temperature", "of": {"carriers": "electrons"}, "method": {"name": "Boltzmann equation at a constant relaxation time, on HSE06's bands with spin–orbit coupling, as our own script fitted them to its levels and r²SCAN's", "program": "The DFT code and BoltzTraP2 26.3.1", "known_error": "In our only tests with gaps over 1 eV in r²SCAN, on three oxides and TiCoSb, whose gaps reach 2.2 eV, it fell short of all 14 measured coefficients, typically by a third."}, "notes": ["BoltzTraP2 interpolated the bands from 263 k-points that symmetry leaves distinct, and misses further points near the edges by about 2 meV.", "Each mass is that of one parabolic band with as many electrons and the same conductivity or Seebeck coefficient.", "The values without an axis are for grains of all orientations side by side.", "While one sign of carrier conducts, the coefficient depends on how the relaxation time changes with energy, and not on its length. The second set of values has scattering in proportion to the density of states, which in doped crystals missed measurements by more, nearly always falling short, and sometimes had the wrong sign.", "Doping only moves the Fermi level in the static crystal's bands, which is crude at 10²¹ per cm³. Phonon drag and polarons are left out, and whether the crystal can be so doped or so heated isn't calculated.", "The remaining notes are on the crystal's structure and ground state.", "The gap in r²SCAN+rVV10 is typically 20 to 30% too narrow, by our tests."], "caution": "Some of these results are doubtful; see the notes after them.", "values": {"net_doping_per_cm3": [1e+18, 1e+19, 1e+20, 1e+21], "seebeck_coefficient_microvolt_per_K": {"300 K": [-277, -110, -62, null], "600 K": [-382, -203, -129, -96], "900 K": [-498, -314, -200, -128]}, "seebeck_coefficient_with_scattering_by_density_of_states_microvolt_per_K": {"300 K": [-227, -73, 55, null], "600 K": [-315, -132, 14, 13], "900 K": [-381, -191, -31, 28]}, "seebeck_coefficient_by_axis_microvolt_per_K": {"a": {"300 K": [-277, -110, -62, null], "600 K": [-383, -204, -133, -102], "900 K": [-503, -319, -207, -134]}, "c": {"300 K": [-277, -110, -61, null], "600 K": [-380, -199, -114, -64], "900 K": [-481, -294, -170, -93]}}, "conductivity_over_relaxation_time_1e18_per_ohm_m_s": {"300 K": [0.15, 1.5, 11, null], "600 K": [0.14, 1.3, 9.4, 55], "900 K": [0.11, 1.0, 8.1, 52]}, "conductivity_over_relaxation_time_by_axis_1e18_per_ohm_m_s": {"a": {"300 K": [0.18, 1.7, 12, null], "600 K": [0.16, 1.6, 11, 70], "900 K": [0.13, 1.2, 9.8, 67]}, "c": {"300 K": [0.1, 0.96, 6.9, null], "600 K": [0.091, 0.87, 5.9, 25], "900 K": [0.069, 0.66, 4.7, 23]}}, "fermi_level_above_the_conduction_band_bottom_eV": {"300 K": [-0.01, 0.08, 0.31, null], "600 K": [-0.09, 0.05, 0.26, 0.49], "900 K": [-0.21, -0.03, 0.2, 0.46]}, "conductivity_mass_in_electron_masses": {"300 K": [0.19, 0.19, 0.27, null], "600 K": [0.2, 0.21, 0.3, 0.51], "900 K": [0.26, 0.27, 0.35, 0.54]}, "seebeck_mass_in_electron_masses": {"300 K": [0.18, 0.19, 0.46, null], "600 K": [0.21, 0.23, 0.53, 1.7], "900 K": [0.35, 0.38, 0.69, 1.6]}, "highest_power_factor_over_relaxation_time_1e10_W_per_m_K2_s": {"300 K": 17, "600 K": 51, "900 K": 85}, "doping_at_that_power_factor_per_cm3": {"300 K": 9e+20, "600 K": 1e+21, "900 K": 1e+21}, "seebeck_coefficient_at_that_power_factor_microvolt_per_K": {"300 K": -55, "600 K": -96, "900 K": -128}, "with_a_coefficient_of_at_least_100_microvolt_per_K": {"highest_power_factor_over_relaxation_time_1e10_W_per_m_K2_s": {"300 K": 1.8, "600 K": 49}, "doping_at_that_power_factor_per_cm3": {"300 K": 7e+18, "600 K": 9e+20}, "seebeck_coefficient_at_that_power_factor_microvolt_per_K": {"300 K": -133, "600 K": -100}}, "gap_of_these_bands_eV": 2.51}, "structure": {"cell": {"a": 6.278, "c": 6.681}, "sites": [["Al", "2c", "1/3", "2/3", 0], ["Si", "2e", 0, 0, 0.1672], ["Se", "6k", 0.3541, 0, 0.2447]], "relaxed_in": "r²SCAN+rVV10", "starting_structure": "a calculated one, made by putting other elements into a structure from the Materials Project or the Crystallography Open Database and relaxing it with the learned potential PET-OMat"}, "ground_state": {"method": "r²SCAN+rVV10", "program": "dft", "energy_above_hull_meV_per_atom": 1, "magnetic_order": "none"}, "notes_on_the_results": {"notes": ["The bands are r²SCAN's, corrected by a fit to HSE06's own levels at 37 k-points. Near the edges the fit misses a point that is left out of it by about 3 meV, on average.", "The bands have a gap of 2.51 eV, against a gap of 2.14 eV in r²SCAN with spin–orbit coupling.", "Within 0.3 eV of their bottom, the conduction bands have minima at Γ (one valley).", "A null Seebeck coefficient at one doping is where the Fermi level would lie over 0.5 eV beyond the gap, which wasn't calculated.", "The highest power factor is sought among the dopings of 10¹⁷ to 10²¹ per cm³ that give the coefficient the carriers' own sign, and leave the Fermi level within 0.5 eV of the gap. At 300, 600 and 900 K it is still rising at one of those limits. At 300 and 600 K its coefficient is under 100 μV/K in size, so the carriers' own conduction of heat would leave a poor thermoelectric."]}, "run_times": {"this_property": ["r²SCAN single point, 2 runs (10 atoms): 6 s (4×4×4 k-mesh) and 8 s (192 k-points) on 4 vCPUs.", "r²SCAN single point with band energies, 3 runs (10 atoms, 4×4×4 k-mesh): from 7 s (bands at 36 k-points) to 23 s (bands at 54 k-points) on 4 vCPUs, summing to 46 s.", "r²SCAN+SOC single point with band energies, 7 runs (10 atoms, 4×4×4 k-mesh): from 7 s (bands at 4 k-points) to 34 s (bands at 113 k-points) on 16 vCPUs (AMD EPYC), summing to 1.9 min.", "Gaussian-process model of a hybrid's correction to the bands, 3 runs: 1 to 2 s each on 4 vCPUs (AMD EPYC), summing to 4 s.", "HSE06+SOC single point with band energies, 2 runs (10 atoms, 3×3×3 k-mesh, light settings): 74 s (bands at 12 k-points) and 2.6 min (bands at 18 k-points) on 16 vCPUs (AMD EPYC).", "BoltzTraP2, band interpolation and Boltzmann transport (10 atoms, 9 bands, 263 irreducible k-points): 5 s on 4 vCPUs (AMD EPYC).", "BoltzTraP2, band interpolation and search for valleys (10 atoms, 9 bands, 263 irreducible k-points): 3 s on 4 vCPUs (AMD EPYC).", "Together these used 98 vCPU-minutes."]}}